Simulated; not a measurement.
{"material": "amorphous Ca₀.₇Ga₀.₃O₀.₉₉N₀.₁₁ on Ge", "family": "amorphous insulators on silicon, germanium and other cubic channels", "design": {"channel": "Ge", "host": "Ca", "guest": "Ga", "share": 0.3, "nitrogen": 0.1}, "what": "one periodic stack of amorphous Ca₀.₇Ga₀.₃O₀.₉₉N₀.₁₁ and Ge(001), with two interfaces", "formula": "Ca49Ga21Ge88N9O83", "method": "A stack is periodic, with two abrupt interfaces on Ge(001), and has no native oxide, interlayer, hydrogen or fixed charge. The insulator has just enough extra anions to take the electrons of the faces' cut bonds. The insulator was melted and quenched between the faces by the learned potential PET-MAD, with every mass set to 25 u, under restraints that keep the channel whole, its back bonds free of anions, the anions apart and the film unpolarised. Then r²SCAN relaxed it for up to about eight steps at one k-point, with the channel's inner planes held, and lined up the two sides by the potentials at their atoms. The insulator's edges are medians over 6 cells of the glass alone, which PET-MAD quenched and r²SCAN relaxed. They are from PBE0 with 1/ε∞ of exact exchange, in one snapshot of PET-MAD's zero-point and 300 K vibrations. The channel's edges are HSE06's at r²SCAN's lattice, with the valence edge raised as spin–orbit coupling raises r²SCAN's. The code is our DFT code, but for the channel's lattice and spin–orbit shift and the glass's ε∞, which are VASP's.", "check_against_measurements": {"summary": "This method failed its check, against internal photoemission from one group on 12 channels and photoemission from seven groups on silicon. Between channels, a change in the insulator's conduction edge over the channel's valence edge was 0.68 eV off (root mean square), where 0.5 was allowed and predicting no change gives 0.70. A change of insulator was 0.69 eV off for electrons, against 0.64, and 0.87 for holes, against 0.92. Without silica, both were about twice as far off as predicting no change. Against internal photoemission, the conduction edges of insulators other than silica lay 0.5 eV too low on silicon, on average, and 0.5 eV too high on germanium. Barriers for holes were 0.7 eV too high on average, and Al₂O₃'s and HfO₂'s on silicon 0.9 to 2.3 eV too high. Nine of the alloy channels weren't compared, SiGe among them. The channel's gap, which the barrier for electrons subtracts, is unchecked, as are the density, the permittivity and the bonds.", "properties": {}}, "caveats": ["The potential feels no long-range field, and it sets where the ions near the interface end up, and so the interface's dipole. Melting eight pairs again in r²SCAN moved their mean barriers by up to 0.7 eV, and the standard errors leave that out.", "A stack has a gap if r²SCAN gives it over 0.3 eV at its one k-point. The others are averaged in, and the mean is unsound if they are the majority.", "By our own rule, a cell is partly crystallised if its cations' strongest Bragg peak is over half a perfect crystal's. Glassy ones have 0.15 to 0.4 of it, and some lie between.", "The hybrid's gaps of these glasses can miss those of real films by about 2 eV either way. Silica's is 9.9 eV against a measured 8.9 (Afanas'ev and Stesmans, 2000)."], "this_stack": {"electron_barrier_ev": 1.539, "hole_barrier_ev": 2.177, "r2scan_gap_at_one_k_point_ev": 0.829}, "mean_of_all_stacks": {"electron_barrier_ev": 1.642, "hole_barrier_ev": 2.074, "percent_with_a_gap": 80.0}, "partly_crystallised": false, "strongest_bragg_peak_of_the_cations": 0.171, "mean_atom_of_the_channel_faces": {"bonds_to_insulator_anions": 2.0, "bonds_to_insulator_cations": 0.062, "bonds_along_the_face": 0.0, "share_with_under_four_bonds": 0.0}, "largest_force_left_ev_angstrom": 0.028, "quench_ps": 14.4, "structure_from_learned_potential": {"lattice_angstrom": [[11.361, 0.0, 0.0], [0.0, 11.361, 0.0], [0.0, 0.0, 35.726]], "sites_fractional": [["Ge", 0.0176, 0.0161, 0.3975], ["Ge", 0.22, 0.2332, 0.4013], ["Ge", 0.9728, 0.4735, 0.4027], ["Ge", 0.2637, 0.7712, 0.3942], ["Ge", 0.4596, 0.9872, 0.4035], ["Ge", 0.7671, 0.273, 0.398], ["Ge", 0.5191, 0.5213, 0.3935], ["Ge", 0.7338, 0.7223, 0.4003], ["Ge", 0.1187, 0.3776, 0.3601], ["Ge", 0.3654, 0.1257, 0.3594], ["Ge", 0.1262, 0.8833, 0.3559], ["Ge", 0.378, 0.632, 0.3558], ["Ge", 0.6314, 0.3785, 0.3559], ["Ge", 0.8711, 0.1244, 0.3599], ["Ge", 0.6195, 0.8785, 0.3649], ["Ge", 0.8758, 0.6185, 0.3595], ["Ge", 0.9981, 0.2491, 0.3193], ["Ge", 0.2509, 0.0035, 0.3167], ["Ge", 0.9987, 0.7492, 0.3197], ["Ge", 0.2492, 0.499, 0.3195], ["Ge", 0.4985, 0.2502, 0.3198], ["Ge", 0.7463, 0.9971, 0.3211], ["Ge", 0.5044, 0.7576, 0.3188], ["Ge", 0.7527, 0.5027, 0.3169], ["Ge", 0.125, 0.125, 0.2782], ["Ge", 0.375, 0.375, 0.2782], ["Ge", 0.125, 0.625, 0.2782], ["Ge", 0.375, 0.875, 0.2782], ["Ge", 0.625, 0.125, 0.2782], ["Ge", 0.875, 0.375, 0.2782], ["Ge", 0.625, 0.625, 0.2782], ["Ge", 0.875, 0.875, 0.2782], ["Ge", 0.0, 0.0, 0.2385], ["Ge", 0.25, 0.25, 0.2385], ["Ge", 0.0, 0.5, 0.2385], ["Ge", 0.25, 0.75, 0.2385], ["Ge", 0.5, 0.0, 0.2385], ["Ge", 0.75, 0.25, 0.2385], ["Ge", 0.5, 0.5, 0.2385], ["Ge", 0.75, 0.75, 0.2385], ["Ge", 0.125, 0.375, 0.1987], ["Ge", 0.375, 0.125, 0.1987], ["Ge", 0.125, 0.875, 0.1987], ["Ge", 0.375, 0.625, 0.1987], ["Ge", 0.625, 0.375, 0.1987], ["Ge", 0.875, 0.125, 0.1987], ["Ge", 0.625, 0.875, 0.1987], ["Ge", 0.875, 0.625, 0.1987], ["Ge", 0.0, 0.25, 0.159], ["Ge", 0.25, 0.0, 0.159], ["Ge", 0.0, 0.75, 0.159], ["Ge", 0.25, 0.5, 0.159], ["Ge", 0.5, 0.25, 0.159], ["Ge", 0.75, 0.0, 0.159], ["Ge", 0.5, 0.75, 0.159], ["Ge", 0.75, 0.5, 0.159], ["Ge", 0.125, 0.125, 0.1192], ["Ge", 0.375, 0.375, 0.1192], ["Ge", 0.125, 0.625, 0.1192], ["Ge", 0.375, 0.875, 0.1192], ["Ge", 0.625, 0.125, 0.1192], ["Ge", 0.875, 0.375, 0.1192], ["Ge", 0.625, 0.625, 0.1192], ["Ge", 0.875, 0.875, 0.1192], ["Ge", 0.0021, 0.9992, 0.0792], ["Ge", 0.2521, 0.2462, 0.0793], ["Ge", 0.0061, 0.4926, 0.0787], ["Ge", 0.2496, 0.7515, 0.0789], ["Ge", 0.4977, 0.0035, 0.0769], ["Ge", 0.7535, 0.2465, 0.0772], ["Ge", 0.5041, 0.4952, 0.0792], ["Ge", 0.7498, 0.7536, 0.0788], ["Ge", 0.1261, 0.3594, 0.038], ["Ge", 0.3671, 0.1255, 0.0357], ["Ge", 0.1306, 0.8814, 0.0387], ["Ge", 0.376, 0.6225, 0.0417], ["Ge", 0.6199, 0.3638, 0.0372], ["Ge", 0.888, 0.1252, 0.0373], ["Ge", 0.6329, 0.8882, 0.0373], ["Ge", 0.8822, 0.6238, 0.0422], ["Ge", 0.0303, 0.2194, 0.9916], ["Ge", 0.2268, 0.0173, 0.9928], ["Ge", 0.9882, 0.767, 0.0029], ["Ge", 0.2679, 0.478, 0.0035], ["Ge", 0.4732, 0.2613, 0.9929], ["Ge", 0.7864, 0.9887, 0.9951], ["Ge", 0.5191, 0.7352, 0.0047], ["Ge", 0.7401, 0.5144, 0.0048], ["Ca", 0.7397, 0.6541, 0.7143], ["Ca", 0.358, 0.8367, 0.8495], ["Ca", 0.8305, 0.0774, 0.8898], ["Ca", 0.9999, 0.7417, 0.4555], ["Ca", 0.1424, 0.6276, 0.8549], ["O", 0.4848, 0.7293, 0.5117], ["O", 0.4278, 0.9545, 0.6571], ["O", 0.2912, 0.5743, 0.4999], ["O", 0.2498, 0.3203, 0.8713], ["Ca", 0.7378, 0.2374, 0.6331], ["O", 0.8774, 0.8464, 0.5965], ["O", 0.5101, 0.4187, 0.8943], ["O", 0.4508, 0.0734, 0.4432], ["Ga", 0.3638, 0.972, 0.7053], ["Ca", 0.274, 0.73, 0.9451], ["O", 0.374, 0.383, 0.9796], ["O", 0.4552, 0.7434, 0.609], ["O", 0.5517, 0.9506, 0.5716], ["Ca", 0.3459, 0.9123, 0.5899], ["Ca", 0.9964, 0.5086, 0.9474], ["O", 0.4552, 0.5961, 0.7302], ["O", 0.4524, 0.5105, 0.5642], ["Ca", 0.6561, 0.6452, 0.9316], ["O", 0.6487, 0.9156, 0.499], ["N", 0.7238, 0.9655, 0.8444], ["Ca", 0.4491, 0.1311, 0.7837], ["O", 0.3386, 0.825, 0.7247], ["Ca", 0.0815, 0.7371, 0.6114], ["O", 0.39, 0.3065, 0.7511], ["Ca", 0.7312, 0.4103, 0.4686], ["N", 0.4812, 0.165, 0.8618], ["Ga", 0.6883, 0.8251, 0.8706], ["Ca", 0.4908, 0.9758, 0.9418], ["O", 0.7462, 0.6786, 0.5482], ["Ga", 0.9272, 0.835, 0.9322], ["O", 0.0023, 0.9431, 0.904], ["O", 0.2361, 0.0621, 0.7106], ["O", 0.6733, 0.2457, 0.4366], ["Ga", 0.5132, 0.8884, 0.5253], ["O", 0.0153, 0.1548, 0.8759], ["Ca", 0.2017, 0.2194, 0.7453], ["Ca", 0.1983, 0.494, 0.6425], ["Ca", 0.1475, 0.5098, 0.5453], ["Ca", 0.3228, 0.4386, 0.9163], ["O", 0.0595, 0.3587, 0.6592], ["O", 0.6546, 0.6648, 0.8671], ["Ca", 0.6429, 0.7912, 0.5964], ["O", 0.1665, 0.1498, 0.5253], ["Ca", 0.315, 0.7769, 0.4829], ["O", 0.8, 0.7535, 0.4442], ["O", 0.8016, 0.7706, 0.9077], ["Ca", 0.0185, 0.9949, 0.5592], ["O", 0.0372, 0.5393, 0.4424], ["Ga", 0.5414, 0.3657, 0.7665], ["Ga", 0.312, 0.1708, 0.8603], ["Ca", 0.2811, 0.6567, 0.7618], ["N", 0.8766, 0.3637, 0.4222], ["Ca", 0.4829, 0.2718, 0.451], ["O", 0.6435, 0.4012, 0.7288], ["Ca", 0.1547, 0.0599, 0.6444], ["O", 0.5555, 0.2602, 0.663], ["Ga", 0.1992, 0.2012, 0.5727], ["Ca", 0.3387, 0.1036, 0.4972], ["Ga", 0.5627, 0.0187, 0.8509], ["O", 0.3106, 0.127, 0.6], ["O", 0.3125, 0.6454, 0.8894], ["O", 0.8603, 0.4061, 0.8185], ["Ca", 0.4973, 0.1309, 0.6203], ["O", 0.6283, 0.6125, 0.4186], ["O", 0.8784, 0.3331, 0.5932], ["O", 0.3909, 0.5335, 0.6491], ["O", 0.5204, 0.0086, 0.7251], ["O", 0.4869, 0.7612, 0.957], ["O", 0.1662, 0.3585, 0.5886], ["O", 0.1815, 0.5075, 0.8036], ["Ca", 0.4322, 0.7149, 0.6756], ["Ca", 0.501, 0.8438, 0.7658], ["O", 0.6216, 0.2317, 0.7842], ["Ca", 0.8438, 0.5812, 0.8564], ["Ga", 0.9545, 0.3798, 0.698], ["O", 0.0534, 0.1534, 0.5978], ["O", 0.0892, 0.7071, 0.7506], ["Ca", 0.0376, 0.3407, 0.8585], ["O", 0.834, 0.2687, 0.6896], ["Ca", 0.7528, 0.2719, 0.9528], ["O", 0.5773, 0.502, 0.4951], ["O", 0.0096, 0.5125, 0.887], ["O", 0.6547, 0.7175, 0.7664], ["N", 0.1266, 0.1149, 0.9653], ["Ga", 0.5428, 0.2574, 0.9027], ["O", 0.2528, 0.1669, 0.8083], ["Ca", 0.6648, 0.7001, 0.4897], ["O", 0.0345, 0.7206, 0.9555], ["N", 0.9927, 0.0299, 0.6817], ["Ga", 0.9234, 0.139, 0.7112], ["O", 0.9932, 0.6309, 0.5621], ["O", 0.9615, 0.6749, 0.82], ["O", 0.6292, 0.6239, 0.9949], ["O", 0.9988, 0.934, 0.7829], ["O", 0.9501, 0.8409, 0.5135], ["Ca", 0.997, 0.5193, 0.7806], ["O", 0.9542, 0.3059, 0.9591], ["N", 0.8802, 0.8667, 0.9825], ["O", 0.4291, 0.4524, 0.4261], ["O", 0.1759, 0.8159, 0.8258], ["Ca", 0.6635, 0.337, 0.8384], ["N", 0.5245, 0.4691, 0.8064], ["O", 0.424, 0.7034, 0.8051], ["O", 0.8729, 0.1151, 0.5238], ["O", 0.8988, 0.7787, 0.7026], ["O", 0.6903, 0.0432, 0.6594], ["Ca", 0.5627, 0.3543, 0.5471], ["O", 0.3697, 0.8622, 0.4195], ["Ga", 0.8808, 0.267, 0.5416], ["O", 0.2488, 0.2888, 0.4475], ["O", 0.5334, 0.8913, 0.8869], ["O", 0.9756, 0.9377, 0.437], ["Ca", 0.2415, 0.5047, 0.4438], ["Ga", 0.0474, 0.7844, 0.7954], ["O", 0.0115, 0.2744, 0.7377], ["Ca", 0.8473, 0.5022, 0.557], ["Ca", 0.8505, 0.9118, 0.6578], ["Ca", 0.1099, 0.0172, 0.8315], ["Ca", 0.8016, 0.9489, 0.782], ["Ga", 0.8897, 0.7563, 0.5532], ["Ca", 0.8305, 0.959, 0.4798], ["Ca", 0.808, 0.3139, 0.7619], ["Ga", 0.583, 0.9413, 0.6773], ["Ga", 0.0256, 0.3065, 0.612], ["O", 0.7573, 0.0599, 0.9524], ["O", 0.2367, 0.0422, 0.8826], ["Ca", 0.6472, 0.1799, 0.7118], ["O", 0.8099, 0.1093, 0.7475], ["O", 0.3547, 0.9261, 0.5216], ["O", 0.1099, 0.1292, 0.419], ["O", 0.3018, 0.9283, 0.9606], ["Ga", 0.387, 0.6012, 0.6009], ["Ga", 0.1023, 0.0729, 0.9126], ["Ca", 0.0643, 0.2417, 0.4799], ["O", 0.7524, 0.3533, 0.5261], ["O", 0.207, 0.5385, 0.9622], ["Ga", 0.4464, 0.568, 0.5161], ["O", 0.1516, 0.9126, 0.6011], ["Ga", 0.0025, 0.6525, 0.7056], ["Ga", 0.5364, 0.6065, 0.7765], ["O", 0.631, 0.2116, 0.5836], ["O", 0.7812, 0.4932, 0.957], ["O", 0.9976, 0.3681, 0.5234], ["O", 0.4628, 0.9628, 0.8128], ["Ca", 0.321, 0.3813, 0.8126], ["Ca", 0.4815, 0.5851, 0.8569], ["Ca", 0.6488, 0.1038, 0.5343], ["N", 0.9137, 0.5202, 0.7203], ["N", 0.5259, 0.1935, 0.9516], ["Ca", 0.0798, 0.9037, 0.7222], ["O", 0.4916, 0.2149, 0.5102], ["O", 0.2276, 0.6146, 0.5926], ["O", 0.1112, 0.653, 0.6683], ["Ca", 0.481, 0.4159, 0.6907], ["O", 0.6328, 0.7888, 0.6729], ["O", 0.197, 0.7155, 0.4352], ["O", 0.7108, 0.2476, 0.8931]]}, "structure_after_r2scan": {"lattice_angstrom": [[11.361, 0.0, 0.0], [0.0, 11.361, 0.0], [0.0, 0.0, 35.726]], "sites_fractional": [["Ge", 0.0171, 0.0141, 0.3967], ["Ge", 0.2203, 0.2304, 0.4], ["Ge", 0.9722, 0.4723, 0.4019], ["Ge", 0.2652, 0.7709, 0.3932], ["Ge", 0.4598, 0.9868, 0.4021], ["Ge", 0.7674, 0.2726, 0.3976], ["Ge", 0.5171, 0.5209, 0.3928], ["Ge", 0.7317, 0.7209, 0.3996], ["Ge", 0.1192, 0.3768, 0.3598], ["Ge", 0.3663, 0.124, 0.3587], ["Ge", 0.1262, 0.8821, 0.3554], ["Ge", 0.3785, 0.6319, 0.3549], ["Ge", 0.6314, 0.3782, 0.3561], ["Ge", 0.8703, 0.1234, 0.3599], ["Ge", 0.621, 0.8789, 0.3652], ["Ge", 0.8741, 0.6179, 0.3593], ["Ge", 0.9977, 0.2484, 0.3191], ["Ge", 0.2504, 0.0029, 0.316], ["Ge", 0.998, 0.7481, 0.319], ["Ge", 0.249, 0.4984, 0.3187], ["Ge", 0.4991, 0.2503, 0.3191], ["Ge", 0.747, 0.9971, 0.3202], ["Ge", 0.5055, 0.7587, 0.3183], ["Ge", 0.7518, 0.502, 0.3164], ["Ge", 0.125, 0.125, 0.2782], ["Ge", 0.375, 0.375, 0.2782], ["Ge", 0.125, 0.625, 0.2782], ["Ge", 0.375, 0.875, 0.2782], ["Ge", 0.625, 0.125, 0.2782], ["Ge", 0.875, 0.375, 0.2782], ["Ge", 0.625, 0.625, 0.2782], ["Ge", 0.875, 0.875, 0.2782], ["Ge", 0.0, 0.0, 0.2385], ["Ge", 0.25, 0.25, 0.2385], ["Ge", 0.0, 0.5, 0.2385], ["Ge", 0.25, 0.75, 0.2385], ["Ge", 0.5, 0.0, 0.2385], ["Ge", 0.75, 0.25, 0.2385], ["Ge", 0.5, 0.5, 0.2385], ["Ge", 0.75, 0.75, 0.2385], ["Ge", 0.125, 0.375, 0.1987], ["Ge", 0.375, 0.125, 0.1987], ["Ge", 0.125, 0.875, 0.1987], ["Ge", 0.375, 0.625, 0.1987], ["Ge", 0.625, 0.375, 0.1987], ["Ge", 0.875, 0.125, 0.1987], ["Ge", 0.625, 0.875, 0.1987], ["Ge", 0.875, 0.625, 0.1987], ["Ge", 0.0, 0.25, 0.159], ["Ge", 0.25, 0.0, 0.159], ["Ge", 0.0, 0.75, 0.159], ["Ge", 0.25, 0.5, 0.159], ["Ge", 0.5, 0.25, 0.159], ["Ge", 0.75, 0.0, 0.159], ["Ge", 0.5, 0.75, 0.159], ["Ge", 0.75, 0.5, 0.159], ["Ge", 0.125, 0.125, 0.1192], ["Ge", 0.375, 0.375, 0.1192], ["Ge", 0.125, 0.625, 0.1192], ["Ge", 0.375, 0.875, 0.1192], ["Ge", 0.625, 0.125, 0.1192], ["Ge", 0.875, 0.375, 0.1192], ["Ge", 0.625, 0.625, 0.1192], ["Ge", 0.875, 0.875, 0.1192], ["Ge", 0.0016, 0.9989, 0.0798], ["Ge", 0.2524, 0.246, 0.0797], ["Ge", 0.0054, 0.4927, 0.0792], ["Ge", 0.2505, 0.7507, 0.0795], ["Ge", 0.4982, 0.0026, 0.0774], ["Ge", 0.7526, 0.2476, 0.0779], ["Ge", 0.5032, 0.496, 0.0795], ["Ge", 0.7497, 0.7533, 0.0789], ["Ge", 0.1256, 0.3597, 0.0385], ["Ge", 0.3673, 0.1244, 0.0363], ["Ge", 0.1298, 0.8794, 0.0397], ["Ge", 0.3753, 0.6226, 0.0414], ["Ge", 0.6189, 0.3643, 0.0375], ["Ge", 0.8865, 0.1259, 0.0383], ["Ge", 0.6323, 0.8877, 0.0369], ["Ge", 0.8821, 0.6229, 0.0422], ["Ge", 0.0292, 0.2194, 0.9927], ["Ge", 0.225, 0.015, 0.9943], ["Ge", 0.9869, 0.7672, 0.0038], ["Ge", 0.2676, 0.4767, 0.0037], ["Ge", 0.4731, 0.2603, 0.9937], ["Ge", 0.7877, 0.9889, 0.9961], ["Ge", 0.5189, 0.7338, 0.0045], ["Ge", 0.7385, 0.515, 0.0053], ["Ca", 0.7469, 0.6527, 0.7128], ["Ca", 0.3621, 0.8261, 0.8497], ["Ca", 0.8318, 0.0753, 0.8918], ["Ca", 0.0004, 0.7388, 0.4537], ["Ca", 0.1426, 0.6225, 0.8554], ["O", 0.4853, 0.7201, 0.5107], ["O", 0.4305, 0.9461, 0.657], ["O", 0.2904, 0.5672, 0.4987], ["O", 0.2523, 0.3193, 0.8714], ["Ca", 0.7373, 0.2277, 0.6328], ["O", 0.8828, 0.8402, 0.5953], ["O", 0.515, 0.4189, 0.8969], ["O", 0.4526, 0.0745, 0.4415], ["Ga", 0.368, 0.9612, 0.7055], ["Ca", 0.2736, 0.7266, 0.9455], ["O", 0.3732, 0.3811, 0.9802], ["O", 0.4552, 0.7342, 0.609], ["O", 0.5519, 0.9399, 0.5716], ["Ca", 0.346, 0.903, 0.5894], ["Ca", 0.9951, 0.5069, 0.9479], ["O", 0.4473, 0.5785, 0.73], ["O", 0.451, 0.5017, 0.5628], ["Ca", 0.6507, 0.6346, 0.9308], ["O", 0.6483, 0.9075, 0.4987], ["N", 0.7235, 0.9649, 0.8463], ["Ca", 0.4474, 0.1213, 0.7843], ["O", 0.3474, 0.8142, 0.7251], ["Ca", 0.0826, 0.727, 0.6117], ["O", 0.3891, 0.2943, 0.7512], ["Ca", 0.7378, 0.4031, 0.4693], ["N", 0.4819, 0.1641, 0.8623], ["Ga", 0.6881, 0.8233, 0.8722], ["Ca", 0.4837, 0.974, 0.9424], ["O", 0.7457, 0.6693, 0.5482], ["Ga", 0.9255, 0.8323, 0.9331], ["O", 0.003, 0.9398, 0.905], ["O", 0.2395, 0.0503, 0.7113], ["O", 0.6749, 0.2445, 0.4366], ["Ga", 0.5138, 0.878, 0.5252], ["O", 0.0165, 0.1524, 0.8772], ["Ca", 0.2016, 0.2072, 0.7459], ["Ca", 0.2014, 0.4843, 0.6411], ["Ca", 0.1473, 0.5022, 0.5444], ["Ca", 0.3251, 0.438, 0.9167], ["O", 0.0619, 0.352, 0.6579], ["O", 0.6543, 0.6634, 0.8665], ["Ca", 0.6423, 0.7826, 0.5972], ["O", 0.1694, 0.1464, 0.5233], ["Ca", 0.3155, 0.7697, 0.4822], ["O", 0.7991, 0.7507, 0.4434], ["O", 0.7991, 0.7669, 0.9092], ["Ca", 0.0135, 0.9826, 0.5606], ["O", 0.0361, 0.5389, 0.4416], ["Ga", 0.5404, 0.3532, 0.7665], ["Ga", 0.3127, 0.1685, 0.8617], ["Ca", 0.2816, 0.6527, 0.7614], ["N", 0.8798, 0.3596, 0.4215], ["Ca", 0.4842, 0.2736, 0.4513], ["O", 0.6411, 0.3876, 0.7283], ["Ca", 0.1587, 0.0513, 0.644], ["O", 0.5551, 0.2493, 0.663], ["Ga", 0.1998, 0.1917, 0.5713], ["Ca", 0.3405, 0.0957, 0.4957], ["Ga", 0.5622, 0.0162, 0.8524], ["O", 0.3103, 0.116, 0.5989], ["O", 0.3153, 0.6408, 0.8894], ["O", 0.8614, 0.402, 0.818], ["Ca", 0.4952, 0.1217, 0.6201], ["O", 0.6244, 0.6143, 0.4179], ["O", 0.8791, 0.321, 0.5926], ["O", 0.3942, 0.522, 0.6478], ["O", 0.5253, 0.9973, 0.7249], ["O", 0.4829, 0.7575, 0.957], ["O", 0.1666, 0.3491, 0.5871], ["O", 0.1811, 0.5034, 0.8042], ["Ca", 0.4331, 0.7016, 0.6758], ["Ca", 0.5081, 0.8355, 0.7669], ["O", 0.6219, 0.2198, 0.7841], ["Ca", 0.8428, 0.5773, 0.8559], ["Ga", 0.9579, 0.3755, 0.6967], ["O", 0.0561, 0.1431, 0.5972], ["O", 0.0894, 0.7044, 0.7508], ["Ca", 0.0385, 0.3374, 0.8589], ["O", 0.8361, 0.2657, 0.6884], ["Ca", 0.7527, 0.2714, 0.9538], ["O", 0.576, 0.4908, 0.4934], ["O", 0.0077, 0.5093, 0.8873], ["O", 0.6522, 0.701, 0.764], ["N", 0.1245, 0.1128, 0.9669], ["Ga", 0.5441, 0.2559, 0.9037], ["O", 0.253, 0.1596, 0.8096], ["Ca", 0.6652, 0.6923, 0.4888], ["O", 0.0331, 0.7181, 0.9567], ["N", 0.9948, 0.0273, 0.6813], ["Ga", 0.9269, 0.1379, 0.7102], ["O", 0.9917, 0.62, 0.5631], ["O", 0.9638, 0.6702, 0.8203], ["O", 0.6302, 0.6251, 0.9943], ["O", 0.0012, 0.9314, 0.7841], ["O", 0.9501, 0.8294, 0.5127], ["Ca", 0.9989, 0.5159, 0.7804], ["O", 0.9543, 0.3048, 0.9596], ["N", 0.8817, 0.868, 0.9832], ["O", 0.4262, 0.4517, 0.4251], ["O", 0.1778, 0.811, 0.8266], ["Ca", 0.6667, 0.3258, 0.8377], ["N", 0.5252, 0.4577, 0.8062], ["O", 0.4259, 0.6942, 0.8044], ["O", 0.8702, 0.1041, 0.525], ["O", 0.9071, 0.7736, 0.7], ["O", 0.6935, 0.0344, 0.6595], ["Ca", 0.5612, 0.3451, 0.5471], ["O", 0.3709, 0.8619, 0.4183], ["Ga", 0.8806, 0.2572, 0.5411], ["O", 0.2499, 0.2861, 0.446], ["O", 0.5327, 0.8891, 0.8881], ["O", 0.9745, 0.9367, 0.4364], ["Ca", 0.2392, 0.5019, 0.4422], ["Ga", 0.0489, 0.7811, 0.7961], ["O", 0.0158, 0.2715, 0.7364], ["Ca", 0.846, 0.492, 0.5575], ["Ca", 0.8552, 0.908, 0.6565], ["Ca", 0.1131, 0.0115, 0.8337], ["Ca", 0.8068, 0.9627, 0.7854], ["Ga", 0.8901, 0.7457, 0.5527], ["Ca", 0.8303, 0.9505, 0.4798], ["Ca", 0.8089, 0.3152, 0.76], ["Ga", 0.5857, 0.9317, 0.6769], ["Ga", 0.027, 0.2962, 0.6113], ["O", 0.7605, 0.0611, 0.9534], ["O", 0.2382, 0.0412, 0.8848], ["Ca", 0.6482, 0.1709, 0.7119], ["O", 0.8152, 0.1116, 0.7474], ["O", 0.3564, 0.9184, 0.5209], ["O", 0.1113, 0.126, 0.4177], ["O", 0.298, 0.9249, 0.9618], ["Ga", 0.3881, 0.5921, 0.5999], ["Ga", 0.1021, 0.0705, 0.9144], ["Ca", 0.0672, 0.2375, 0.4783], ["O", 0.7505, 0.3426, 0.5266], ["O", 0.2063, 0.5354, 0.9621], ["Ga", 0.4461, 0.5589, 0.5146], ["O", 0.1525, 0.9026, 0.6017], ["Ga", 0.0087, 0.6462, 0.705], ["Ga", 0.5338, 0.5931, 0.775], ["O", 0.6287, 0.202, 0.5837], ["O", 0.7794, 0.4887, 0.9578], ["O", 0.9932, 0.3607, 0.5216], ["O", 0.4665, 0.9551, 0.8138], ["Ca", 0.3198, 0.3747, 0.8116], ["Ca", 0.4845, 0.5767, 0.8562], ["Ca", 0.6477, 0.096, 0.534], ["N", 0.9162, 0.5157, 0.7192], ["N", 0.5253, 0.1911, 0.9524], ["Ca", 0.0767, 0.8998, 0.7223], ["O", 0.4913, 0.2072, 0.5099], ["O", 0.2284, 0.606, 0.5917], ["O", 0.1207, 0.6436, 0.6688], ["Ca", 0.4786, 0.4037, 0.6904], ["O", 0.6358, 0.7794, 0.6711], ["O", 0.199, 0.7122, 0.4338], ["O", 0.7113, 0.2448, 0.8939]]}, "definitions": "The barrier for holes is the channel's valence edge less the insulator's, and that for electrons is the insulator's conduction edge less the channel's. By our own rule, the glass's valence edge passes over one filled level for every 20 anions, which in oxides usually puts it 0.2 to 0.7 eV under the highest, and with nitrogen can put it further. Its conduction edge passes over up to as many empty levels that are spread over fewer than ten atoms.", "run_times": ["r²SCAN and HSE06 on the channel's crystal in our DFT code (8 atoms): 44 s on 16 vCPUs (Intel Xeon).", "melt, quench and vibrations of the glass with PET-MAD, 6 runs (113 atoms): 1,853 to 2,839 s each on 4 vCPUs (AMD EPYC).", "r²SCAN relaxation of the glass in our DFT code, 6 runs (113 atoms): 197 to 545 s each on 16 vCPUs (AMD EPYC).", "levels of the glass in our DFT code, once with HSE06 and twice with dielectric-dependent PBE0, 6 runs (113 atoms): 411 to 790 s each on 16 vCPUs (AMD EPYC, Intel Xeon).", "melt and quench of the insulator on the channel with PET-MAD, 10 runs (250 atoms): 606 to 1,412 s each on 16 vCPUs (AMD EPYC, Intel Xeon).", "r²SCAN relaxation of the stack in our DFT code, 10 runs (250 atoms): 272 to 870 s each on 16 vCPUs (AMD EPYC)."]}